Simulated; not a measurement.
{"formula": "Rb2KBiBr6", "space_group": "P2_1/c", "property": "spin–orbit splittings at the band edges", "method": {"name": "r²SCAN with spin–orbit coupling", "program": "dft", "known_error": "In our tests on 11 semiconductors with no atom heavier than tellurium, r²SCAN's split-off energies were typically 5% under the measured ones (in Carrier and Wei, arXiv:cond-mat/0403409), while its gaps are usually too narrow, and its spin splittings have had only one test against measurement (Sakano et al., arXiv:1205.3005)."}, "notes": ["The bands, and so the gap, were made self-consistent with spin–orbit coupling, with no atom moved.", "The crystal has an inversion, which with time reversal keeps every level twofold, so no band's spins are split.", "Coordinates of k are in the reciprocal axes of the conventional cell.", "The remaining notes are on the crystal's structure and ground state.", "Without spin–orbit coupling, the gap in r²SCAN+rVV10 of a compound of Pb, Bi or Po can be far wider than the real one, as it is in PbTe and Bi₂Te₃.", "With spin–orbit coupling a gap in r²SCAN+rVV10 is usually too narrow, so it needn't be nearer the real one than the gap without."], "values": {"r²SCAN_gap_without_the_coupling_eV": 3.96, "r²SCAN_gap_with_the_coupling_eV": 2.91, "valence_top_at": "zone-boundary point k = (0, 0.5, 0.5)", "conduction_bottom_at": "zone-boundary point k = (0.5, 0, 0)", "valence_spin_splitting_meV": 0, "valence_spin_splitting_coefficient_α_eV_Å": 0, "conduction_spin_splitting_meV": 0, "conduction_spin_splitting_coefficient_α_eV_Å": 0}, "structure": {"cell": {"a": 7.668, "b": 8.534, "c": 13.586, "beta": 123.29}, "sites": [["Rb", "4e", 0.2119, 0.093, 0.751], ["K", "2a", 0, 0, 0], ["Bi", "2d", 0.5, 0, 0.5], ["Br", "4e", 0.1368, 0.1719, 0.4469], ["Br", "4e", 0.2785, 0.7079, 0.4402], ["Br", "4e", 0.383, 0.0364, 0.2624]], "relaxed_in": "r²SCAN+rVV10", "starting_structure": "a calculated one from the Alexandria database"}, "ground_state": {"method": "r²SCAN+rVV10", "program": "dft", "energy_above_hull_meV_per_atom": 13, "magnetic_order": "none"}, "notes_on_the_results": {"notes": ["Without the coupling, neither edge is a threefold level that lies clear of the other bands, so no split-off energy is given."]}, "run_times": {"this_property": ["r²SCAN single point (20 atoms, 18 k-points): 19 s on 4 vCPUs (Intel Xeon).", "r²SCAN single point (20 atoms, 60 k-points): 14 s on 16 vCPUs (Intel Xeon).", "r²SCAN single point with band energies, 2 runs (20 atoms, 18 k-points): 15 s (bands at 57 k-points) and 41 s (bands at 31 k-points) on 16 vCPUs (Intel Xeon).", "r²SCAN+SOC single point with band energies (20 atoms, 18 k-points, with a search for the band edges over many further k-points): 30 s on 16 vCPUs (Intel Xeon).", "Together these used 28 vCPU-minutes."]}}